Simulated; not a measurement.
{"material": "Fm-3m ZrO₂(110), distorted by relaxation, on Pm-3m FeCo(110)", "what": "A dielectric film's permittivity, and the inverse capacitance of its ideal interface, calculated in r²SCAN+rVV10", "check_against_measurements": "The interface capacitance from this method failed its check against measurements, so it is only an ideal, abrupt interface's and shouldn't be taken for a real device's. On six measured capacitors it did worse than guessing, being about 60 m²/F too low for two of amorphous Al₂O₃, for which sapphire stood in, and from 7 too low to 9 too high for the others. The permittivities were far better than guessing, but also missed the bars that were set beforehand: the static one through a few crystals with soft modes, and the electronic one narrowly.", "cell": {"method": "Both lattices are from r²SCAN+rVV10 in VASP, and the electrode is strained to fit the film. This is the pair's smallest fit, whose faces needn't be those that would grow. The learned potential PET-MAD, with D3's dispersion, relaxed 32 placings and chose the endings and how the two lie. The potential has no spin, so it held the electrode rigid, with stand-ins for any Fe or Co. r²SCAN+rVV10 in our DFT code then relaxed the stack to 0.01 eV/Å, within any symmetry that it nearly had, and with the electrode's last 3 Å held where that potential left it. In DFT the electrode started as a ferromagnet. It wasn't searched for unstable modes, and nothing tests whether the two would react.", "film": {"bulk_lattice_lengths_A": [5.081, 5.081, 5.081], "atoms": 72, "thickness_between_outer_atoms_A": 21.8, "plane_at_the_interface_before_relaxing": "2 Zr and 4 O"}, "electrode": {"bulk_lattice_lengths_A": [2.828, 2.828, 2.828], "atoms": 30, "thickness_between_outer_atoms_A": 7.9, "plane_at_the_interface_before_relaxing": "3 Fe and 3 Co", "strain_in_the_plane": "+3.7% and +3.7%"}, "shortest_distance_across": "1.99 Å, from the electrode's Fe to the film's O"}, "warnings": ["Some of these results are doubtful; see the notes after them."], "definitions": "The permittivity is along the film's normal. For a film of thickness t, 1/C per area is t/(ε ε₀) plus this one interface's inverse capacitance, and a capacitor's other interface adds its own. t counts from where the film would begin if all its atoms had the density of its middle, and each Å by which that plane is moved into the film adds 11.29/ε m²/F. A negative value only means that the film acts thinner than t. The added oxide thickness is the same quantity in Å of SiO₂. The electrode's imperfect screening is included. A small part of that, the Fermi level's rise within its bands, was worked out from its levels outside the program. Here t counts from 1.31 Å above the electrode's highest atom. Our DFT code's own output counts t from the input's dielectric_boundary, midway between the two sides, and lacks that small part, so it prints another value.", "with_relaxed_ions": {"method": "r²SCAN+rVV10, on 5×4 k-points with 0.15 eV of Gaussian smearing. A charged sheet over the film draws in 3×10¹² electrons per cm², and the values come from a straight line through the potential's change in the film. The ions relax in its field, at 0 K, with the film free along its normal and in shear but clamped in its plane. Constant forces cancel those that the first relaxation left.", "program": "Our DFT code (PAW, 500 eV)", "known_error": "The permittivity was a median of 4% from measurements at room temperature, on 39 crystals, but four of the five measured above 30 came out 18 to 110% too high. The inverse capacitance failed its check, and in trials on about 40 stacks a thicker film, a tighter relaxation or an electrode's finer k-mesh moved it by up to 0.8 m²/F, but for one that then fell into another structure.", "warnings": ["Some of these results are doubtful; see the notes after them."], "why_null": "The film is too thin or uneven for one permittivity, which varies by 4% in its middle.", "moment_of_the_cell_bohr_magnetons": 71.4, "errors_from_the_lines_bend_and_any_leak_alone": {"permittivity": 2.0, "inverse_capacitance_m2_per_F": 0.1}, "static_permittivity": null, "inverse_interface_capacitance_m2_per_F": 0.8, "added_oxide_thickness_A": 0.3, "notes_on_the_results": {"warnings": ["The gate stack's results may be inaccurate because the permittivity varies by 3.7% near the middle of the film. Use a thicker film of one material.", "So high a permittivity rests on a soft mode, and is very sensitive to the lattice and the temperature."]}}, "with_frozen_ions": {"method": "r²SCAN+rVV10, on 5×4 k-points with 0.15 eV of Gaussian smearing. A charged sheet over the film draws in 3×10¹² electrons per cm², and the values come from a straight line through the potential's change in the film. The ions are frozen.", "program": "Our DFT code (PAW, 500 eV)", "known_error": "The permittivity was 5% too high on average, against 36 measured crystals. This inverse capacitance wasn't compared with measurements. A k-mesh twice as fine moved it by up to 0.3 m²/F on ten electrodes. VASP repeated it within 0.5 on five of the six stacks that had a value in both codes.", "moment_of_the_cell_bohr_magnetons": 71.4, "errors_from_the_lines_bend_and_any_leak_alone": {"permittivity": 0.005, "inverse_capacitance_m2_per_F": 0.03}, "electronic_permittivity": 5.02, "inverse_interface_capacitance_m2_per_F": -0.6, "added_oxide_thickness_A": -0.2}, "bulk_crystal": {"method": "The dielectric response of the film's bulk crystal in r²SCAN+rVV10, along the film's normal, at 0 K and in a fixed cell", "program": "our DFT code", "known_error": "Against measurements, the electronic value was 5% too high on average (41 crystals). The static one was a median of 5% off (43), but up to 60% too high where a mode is soft, and over three times too high in rutile.", "pressure_at_this_lattice_GPa": -0.4, "static_permittivity": 37.8, "electronic_permittivity": 5.33}, "structure": {"about": "As relaxed above. The first 72 atoms are the film's.", "cell_in_the_plane_A": [[0.0, 5.081], [-7.185, 0.0]], "symbols": "Zr O O Zr O O Zr O O Zr O O Zr O O Zr O O Zr O O Zr O O Zr O O Zr O O Zr O O Zr O O Zr O O Zr O O Zr O O Zr O O Zr O O Zr O O Zr O O Zr O O Zr O O Zr O O Zr O O Zr O O Fe Co Fe Co Fe Co Fe Co Fe Co Fe Co Fe Co Fe Co Fe Co Fe Co Fe Co Fe Co Fe Co Fe Co Fe Co", "positions_A": "-2.24 2.80 36.14; -3.89 4.13 36.08; -4.03 1.86 36.91; -3.96 5.04 34.33; -2.39 1.37 34.67; -1.97 3.88 34.30; -2.08 2.48 32.64; -4.05 3.65 32.83; -3.77 1.15 32.46; -3.90 -0.03 30.77; -1.89 1.26 30.69; -2.32 3.77 30.96; -2.05 2.51 29.00; -3.69 3.79 28.78; -4.01 1.26 29.18; -3.81 -0.04 27.14; -2.21 1.26 27.34; -1.83 3.79 26.97; -1.98 2.55 25.32; -3.96 3.79 25.49; -3.59 1.25 25.14; -3.73 0.01 23.49; -1.76 1.25 23.31; -2.12 3.79 23.66; -1.90 2.47 21.65; -3.50 3.76 21.42; -3.90 1.24 21.83; -3.63 -0.07 19.77; -1.97 1.04 20.20; -1.68 3.71 19.51; -1.76 2.71 17.72; -3.88 3.94 17.93; -3.36 1.40 18.00; -3.52 0.24 16.22; -1.71 1.42 15.94; -1.89 3.99 16.17; -5.63 2.70 36.16; -7.86 4.07 36.54; -0.27 1.64 36.26; -7.59 5.26 34.88; -5.47 1.45 34.51; -5.97 3.98 34.52; -5.76 2.47 32.62; -7.43 3.55 32.30; -7.64 1.11 32.92; -0.31 -0.07 30.86; -5.88 1.22 30.98; -5.49 3.76 30.67; -5.66 2.54 28.98; -0.43 3.81 29.17; -0.10 1.27 28.79; -0.23 0.01 27.16; -5.43 1.26 26.99; -5.81 3.79 27.32; -5.58 2.50 25.33; 0.00 3.79 25.12; -0.37 1.25 25.51; -0.14 -0.04 23.47; -5.71 1.25 23.70; -5.35 3.80 23.29; -5.48 2.54 21.67; -0.30 3.80 21.79; 0.12 1.24 21.52; -0.08 0.01 19.84; -5.32 1.13 19.65; -5.64 3.70 19.95; -5.40 2.45 18.08; -6.90 3.79 17.59; -0.27 1.30 18.18; -0.07 0.18 16.16; -5.46 1.27 16.46; -4.84 4.16 15.08; -4.02 2.92 6.00; -4.02 0.38 6.00; -2.82 4.62 7.92; -5.21 3.77 7.92; -4.01 2.91 9.87; -4.01 0.37 9.88; -2.79 4.60 11.85; -5.18 3.75 11.80; -4.02 2.89 13.78; -4.01 0.41 13.65; -6.41 4.62 6.00; -6.41 2.07 6.00; -5.21 1.23 7.92; -0.42 0.38 7.92; -6.42 4.62 9.89; -6.42 2.08 9.88; -5.23 1.23 11.80; -0.44 0.38 11.86; -6.37 4.58 13.76; -6.43 1.97 13.71; -1.62 1.23 6.00; -1.62 3.77 6.00; -0.42 2.92 7.92; -2.82 2.07 7.92; -1.62 1.23 9.89; -1.62 3.76 9.89; -0.43 2.93 11.89; -2.81 2.07 11.86; -1.64 1.29 13.89; -1.57 3.84 13.85"}, "notes_on_the_results": {"warnings": ["In the film's middle, bonds have changed by 0.12 Å rms and the spacing by +2.1%. So it is no longer quite the named crystal."]}, "run_times": ["structure search with the learned potential PET-MAD and D3 (102 atoms): 211 s on 16 vCPUs (AMD EPYC).", "r²SCAN+rVV10 relaxation of the stack in our DFT code (102 atoms): 921 s on 32 vCPUs (AMD EPYC).", "r²SCAN+rVV10 gating of the stack with frozen ions in our DFT code (102 atoms): 799 s on 32 vCPUs (AMD EPYC).", "r²SCAN+rVV10 gating of the stack with relaxed ions in our DFT code (102 atoms): 3,123 s on 60 vCPUs (Intel Xeon).", "r²SCAN+rVV10 dielectric response of the bulk crystal in our DFT code (3 atoms): 14 s on 16 vCPUs (AMD EPYC)."]}